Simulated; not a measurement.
{"formula": "MnGeI4", "space_group": "C2/m", "property": "Bader charges", "method": {"name": "r²SCAN+U+rVV10 (U = 1.7 eV on Mn), with Bader's analysis of the density", "program": "our DFT code", "known_error": "In our tests on over 100 crystals, our DFT code's and VASP's mean charges of an element differed by 0.01 e in the median, and by about 0.3 e at most, in perchlorates, where our DFT code's match a calculation with all the electrons."}, "notes": ["Sites are numbered by element in the order of the structure's list, and are given only where an element's atoms differ by 0.05 e or more.", "A Bader charge is not an oxidation state: in a salt it's usually smaller, and in an alloy it also counts how the atoms share the space.", "Our own script averages the atoms' charges, and gives any maximum of the density on a bond between two like atoms of a non-metal or metalloid to those atoms.", "The values leave out spin–orbit coupling.", "The remaining notes are on the crystal's structure and ground state.", "In our tests on five chlorides and bromides, the gap in r²SCAN with a U was up to 1.5 eV too narrow.", "r²SCAN+U+rVV10 can choose the wrong magnetic order, or give one to a crystal that really has none."], "values": {"mean_charges_e": {"Mn": 1.21, "Ge": 0.75, "I": -0.49}, "charges_of_unlike_sites_e": {"I1": -0.45, "I2": -0.53}, "mean_basin_volumes_Å3": {"Mn": 13.7, "Ge": 18.9, "I": 44.0}}, "structure": {"cell": {"a": 15.511, "b": 4.181, "c": 7.278, "beta": 117.81}, "sites": [["Mn", "2a", 0, 0, 0], ["Ge", "2d", 0, 0.5, 0.5], ["I", "4i", 0.1251, 0, 0.799], ["I", "4i", 0.3773, 0, 0.7173]], "relaxed_in": "r²SCAN+U+rVV10 (U = 1.7 eV on Mn)", "starting_structure": "a calculated one from the Alexandria database"}, "ground_state": {"method": "r²SCAN+U+rVV10", "program": "our DFT code", "energy_above_hull_meV_per_atom": 1, "magnetic_order": "antiferromagnetic"}, "run_times": {"this_property": ["Our DFT code, r²SCAN+U+rVV10 single point with Bader charges (12 atoms, 120 k-points, spin-polarised): 51 s on 16 vCPUs (Intel Xeon)."]}}